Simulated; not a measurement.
{"fragment": "I2", "formula": "I2", "face": "CoSi₂(110)", "about": "Part of a network of reactions for the thermal atomic layer deposition of CoSi2 on itself. The slab was cut from the crystal at rev-vdW-DF2's lattice (a = 5.349 Å), and is 7.6 Å thick, with its lowest 60% of atoms held and Co and Si outermost. In rev-vdW-DF2 its surface energy is 16% above that of the lowest face that was tried, (111), at chemical potentials midway between those of the film's equilibria with its two neighbouring solids. In rev-vdW-DF2's tests of this slab with Cl, CO and an adatom, a finer k-mesh than the energies' moved an energy of adsorption by up to 0.03 eV (1.8%), a wider cell (where the site was the same) by 0.02 eV (1.3%), and more held layers by 0.03 eV (1.8%), where the percentages are of those energies' mean size.", "method": "Plane-wave PAW DFT. rev-vdW-DF2 made the structures and vibrations, from starts that learned potentials proposed, and r²SCAN+rVV10, optB88-vdW and RPBE are single points on those structures. optB88-vdW is close kin to rev-vdW-DF2, so their agreement shows little, and RPBE has no dispersion, so it binds large fragments too weakly. A star marks what is adsorbed. Each fragment is alone in its cell on a clean face, where a film that grows is crowded and rough. Energies are electronic, with no zero-point energy unless they say so. The slab is Co30Si60, with its lowest 54 atoms held, in a cell of 1.21 nm² by 25 Å, with a dipole correction. Its k-mesh is 2×2 shifted for structures and 3×3 shifted for energies, which are extrapolated from a Gaussian smearing of 0.2 eV. Each energy had a search for lower electronic states. rev-vdW-DF2's also tested for a magnet, and the other methods have spin only where it found one. Free molecules and solids were relaxed in rev-vdW-DF2 too, in cells and meshes of their own, and each method has one cutoff for them and the slab. Atoms count as bonded within 1.22 times the sum of their covalent radii plus 0.1 Å, and hollows of different stacking aren't told apart. Wavenumbers are with the slab held still, so by the reduced mass the stretch of a bond to one of its atoms is too low, by up to about half where that atom is much the lighter.", "search": "The learned potential PET-MAD relaxed 40 starts, which were made by docking it at random sites. It then tried 16 changes to the lowest. Another learned potential relaxed 48 more starts. DFT relaxed 1 of the proposed structures.", "known_errors": ["Against 9 binding energies of H, O and small molecules on Ru, Rh and Ir, derived from measurements, the mean absolute error was 0.33 eV (29% of the mean size) in rev-vdW-DF2, 0.49 (43%) in r²SCAN+rVV10, 0.33 (29%) in optB88-vdW and 0.29 (25%) in RPBE. In rev-vdW-DF2, all of them were too strong. RPBE's error is mostly that of NH₃ and two alkanes, which it binds too weakly or not at all. In rev-vdW-DF2, 7 differences between them of over 0.2 eV (0.61 on average) were 25% off, and 100% had the right sign. So rev-vdW-DF2 missed our pass mark (0.2 eV and 25%, with differences under 50% off and 85% right in sign). Trends between faces are barely tested. No measured case had a halogen, a precursor or a large ligand, or was on Mo or a compound.", "A random 75 early fragments were searched again, about three times as hard and from another seed. In rev-vdW-DF2 that found a state over 0.1 eV lower (3% of a mean formation energy) in 6 of them, by at most 0.8 eV. The larger ones among them had had about 50 to 65 starts on PET-MAD, where later ones have 112."], "first_starts_that_became_something_else_on_PET-MAD": {"2 I*": 39}, "outcome": "No minimum was found in which it stays whole. In rev-vdW-DF2 the lowest of its starts relaxed to 2 I*.", "run_times": ["a search for a fragment's poses with the learned potential PET-MAD (92 atoms): 227 s on 16 vCPUs (AMD EPYC).", "relaxations with a learned potential, and not DFT (92 atoms): 10 s on one shared H100.", "rev-vdW-DF2 relaxation of a slab, 2 runs (90 to 92 atoms): 25 to 370 s each on 16 vCPUs (AMD EPYC, Intel Xeon).", "rev-vdW-DF2 single point on a slab, with a search for lower electronic states, 2 runs (90 atoms): 59 to 470 s each on 16 vCPUs (AMD EPYC, Intel Xeon).", "r²SCAN+rVV10 single point on a slab, with a search for lower electronic states (90 atoms): 132 s on 16 vCPUs (AMD EPYC).", "optB88-vdW single point on a slab, with a search for lower electronic states (90 atoms): 154 s on 16 vCPUs (Intel Xeon).", "RPBE single point on a slab, with a search for lower electronic states (90 atoms): 38 s on 16 vCPUs (AMD EPYC)."]}